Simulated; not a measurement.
{"formula": "Sr3Zn2Bi4", "space_group": "C2/m", "property": "optical response and colour of a metal", "method": {"name": "r²SCAN+rVV10", "program": "dft", "known_error": "In our tests on 21 metals, its reflectance near 633 nm missed the measured one by 4 percentage points in the median, but by 19 to 28 in copper, TiN and AuAl₂, and in an earlier test by 38 in VN."}, "notes": ["The spectrum is that of independent particles, without local fields or spin–orbit coupling. The free electrons' damping isn't calculated, but taken as 0.1 eV. The transitions between bands are smeared by 0.1 eV, and their lifetimes, which would smooth peaks and dips, are left out.", "A reflectance is a flat surface's at normal incidence, and the colour is that of its mirror reflection in daylight. They and ε are means over polarisations. The film is free-standing and has that mean ε, and the sunlight is AM1.5G. The sphere is far smaller than the wavelength, and a value for a range is a mean over photon energy.", "The lowest plasmon is taken as the first energy at which ε₁ rises through zero with an ε₂ under 2, or under 5 if that zero is sharp. The strongest peak of energy loss can lie far higher. Over 8 eV ε₁ often grazes zero, so the plasmon can be many eV wide, and another zero could have counted. Its energy hasn't been tested against measurement."], "values": {"unscreened_plasma_energy_of_free_electrons_eV": 2.07, "least_unscreened_plasma_energy_over_polarisations_eV": 0.96, "polarisation_of_plasmon_and_onset": "in the direction in which the crystal conducts best", "lowest_plasmon_eV": 11.53, "interband_onset_eV": null, "reflectance_percent": {"450 nm": 46, "550 nm": 45, "633 nm": 43, "650 nm": 42}, "permittivity_at_633_nm": {"ε1": 19, "ε2": 11}, "interband_ε2": {"0.5 eV": 5.0, "0.75 eV": 4.4, "1 eV": 4.6, "1.25 eV": 4.4, "1.5 eV": 4.9, "2 eV": 13, "3 eV": 19, "5 eV": 6.2}, "colour_CIELAB": {"L*": 73, "a*": -1, "b*": -1, "C*": 2}, "sunlight_absorbed_by_an_opaque_piece_percent": 60, "daylight_through_a_10_nm_film_percent": 26, "width_of_hyperbolic_range_eV": 0.29, "absorption_of_a_small_sphere_in_water_um2_per_um3": {"400 to 700 nm": 8.5, "700 to 1350 nm": 2.7}, "mean_interband_ε2_from_800_to_2500_nm": 4.5}, "structure": {"cell": {"a": 17.173, "b": 4.723, "c": 7.499, "beta": 112.47}, "sites": [["Sr", "2a", 0, 0, 0], ["Sr", "4i", 0.1398, 0, 0.6088], ["Zn", "4i", 0.3339, 0, 0.031], ["Bi", "4i", 0.208, 0, 0.1988], ["Bi", "4i", 0.4969, 0, 0.6976]], "relaxed_in": "r²SCAN+rVV10", "starting_structure": "a calculated one from the Alexandria database"}, "ground_state": {"method": "r²SCAN+rVV10", "program": "dft", "energy_above_hull_meV_per_atom": 25, "magnetic_order": "none"}, "notes_on_the_results": {"notes": ["The free electrons' plasma energy is 2.07 eV (2.7 along c, 2.1 along b and 1.0 perpendicular to the bc plane). The plasmon is given for light polarised in the direction in which the crystal conducts best. That polarisation's ε₁ first rises through zero at 0.75 eV, but with an ε₂ of 6.7 that is too damped to count as a plasmon. The lowest zero that is sharp, or has little loss, is the plasmon at 11.53 eV.", "Up to 8 eV, the mean ε₂ of the transitions between bands has a local peak of 19 at 3.0 eV. For light polarised in the direction in which the crystal conducts best, the ε₂ of the transitions between bands is already over 1 at 0.3 eV, the lowest energy that is looked at, so no onset is given. A clear window, in which it stays under 1 just above the plasmon, is looked for only where the plasmon lies under 5 eV.", "At 633 nm, by axis, ε is 15 + 8.1i nearly perpendicular to the ab plane, 18 + 9.7i along b and 24 + 16i at 9° from a. Depending on the polarisation, the reflectance runs from 38 to 49%, a contrast of 11 points.", "Between 0.5 and 5 eV, a small sphere of it in water absorbs with its most prominent peak at 0.68 eV, where its cross-section for each volume is 5.4 μm² per μm³ and ε is −3.2 + 7.2i for the polarisation that absorbs most. By 5 eV that cross-section has risen further, to 86. The sphere's plasmon needs ε₁ near −3.5 and a small ε₂.", "From 0.31 eV to 0.60 eV the crystal is hyperbolic: ε₁ is negative for one polarisation and positive for another, and in both larger in size than ε₂. The loss matters least at 0.36 eV, where ε is −47 + 26i along c and 9.4 + 5.2i perpendicular to the bc plane. Its lower end is set by the positive ε₁, and just beyond it ε is 6.6 + 7.4i perpendicular to the bc plane. Its upper end is set by the negative ε₁, and just beyond it ε is −8.0 + 8.1i along c."]}, "run_times": {"this_property": ["r²SCAN+rVV10 single point with independent-particle optics (9 atoms, 243 k-points, 149 bands, k·p interpolation between the k-points): 49 s on 16 vCPUs (AMD EPYC)."]}}